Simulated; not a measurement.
{"formula": "Y12Co5Te", "space_group": "Immm", "property": "magnetic ground state among collinear orders", "method": {"name": "r²SCAN", "program": "dft", "known_error": "On metals of V to Ni other than oxides and halides in our tests, it told rightly whether a magnet has a net moment or is an antiferromagnet in 82 of 96, made strong magnets' net moments 14% too large on average, and gave moments to 13 of 22 that have no magnetic order. Its competing phases and elements may have used any of our builds. Put on one zero, their energies agreed within 0.13 meV per atom in nine of ten, but about one magnetic run in fifty ended in another state."}, "notes": ["The moments are spins alone, and a site's is that within a sphere whose radius is about 0.4 of its atom's shortest bond.", "A label such as Y1 counts that element's sites, in the structure's order.", "The values with spin–orbit coupling rest on a further run, with no atom moved and the spins started along c. All the others leave it out.", "The polarisation is averaged over about 0.1 eV.", "Moments that are too large can reverse the polarisation's sign, as they do in iron.", "In our tests r²SCAN made most magnetic metals' net moments too large, a few by over half. A weak moment can be several times too large, and even a large one may not be real."], "caution": "Some of these results are doubtful; see the notes after them.", "values": {"magnetic_order": "ferrimagnetic", "kind_of_order_is_decided_in_this_method": false, "net_moment_μB_per_formula_unit": 1.94, "magnetisation_T": 0.05, "site_moments_μB": {"Y1": -0.08, "Y3": 0.05, "Co1": 1.57, "Co2": 1.12, "Co3": -0.81}, "spin_polarisation_at_fermi_level_percent": 24, "with_spin_orbit": {"sizes_of_spin_moments_μB": {"Co": {"from": 0.83, "to": 1.57}}, "net_spin_moment_μB_per_formula_unit": 1.63}, "without_it_on_the_same_k_points": {"sizes_of_spin_moments_μB": {"Co": {"from": 0.83, "to": 1.57}}, "net_spin_moment_μB_per_formula_unit": 1.63}, "list_of_orders": [{"order": "spins opposed in none of the Co3–Co3 pairs at 2.15 Å, none of the Co1–Co2 pairs at 3.65 Å, all of the Co2–Co3 pairs at 4.03 Å and none of the Co1–Co3 pairs at 4.88 Å", "energy_meV_per_magnetic_atom": -4.1}, {"order": "the ground state's order (spins opposed in none of the Co3–Co3 pairs at 2.15 Å, none of the Co1–Co2 pairs at 3.65 Å, all of the Co2–Co3 pairs at 4.03 Å and all of the Co1–Co3 pairs at 4.88 Å)", "energy_meV_per_magnetic_atom": -3.9}, {"order": "spins opposed in none of the Co3–Co3 pairs at 2.15 Å, none of the Co1–Co2 pairs at 3.65 Å, none of the Co2–Co3 pairs at 4.03 Å and all of the Co1–Co3 pairs at 4.88 Å", "energy_meV_per_magnetic_atom": -0.5}, {"order": "parallel spins", "energy_meV_per_magnetic_atom": 0}, {"order": "spins opposed in all of the Co3–Co3 pairs at 2.15 Å, none of the Co1–Co2 pairs at 3.65 Å, all of the Co2–Co3 pairs at 4.03 Å and half of the Co1–Co3 pairs at 4.88 Å", "energy_meV_per_magnetic_atom": 4.3}]}, "structure": {"cell": {"a": 9.483, "b": 9.558, "c": 9.962}, "sites": [["Y", "8l", 0, 0.1988, 0.2111], ["Y", "8m", 0.3095, 0, 0.3098], ["Y", "8n", 0.2833, 0.1795, 0], ["Co", "2a", 0, 0, 0], ["Co", "4g", 0, 0.3824, 0], ["Co", "4j", 0.5, 0, 0.1084], ["Te", "2c", 0.5, 0.5, 0]], "relaxed_in": "r²SCAN", "starting_structure": "a calculated one from the Alexandria database"}, "ground_state": {"method": "r²SCAN", "program": "dft", "energy_above_hull_meV_per_atom": 14}, "notes_on_the_results": {"notes": ["By their coarse meshes of k-points, the list's energies can be several meV off.", "The magnetic order is undecided, since the lowest states are too close to rank with confidence. One of them has opposed spins and no net moment, and the values are for another. Spins are parallel out to 3.65 Å, and opposed in all of the Co2–Co3 pairs at 4.06 Å and in all of the Co1–Co3 pairs at 4.86 Å.", "This is the lowest state found from 23 collinear starts. The list's distances and energies, per Co, are from rougher runs with fewer k-points, on the structure relaxed from parallel spins. With the two compared states relaxed and with the full k-points, this state lies 7.3 meV per Co below parallel spins. The order that is lowest in the list ends 3.0 meV per Co above this one. The list leaves out further states, from +4.4 up."]}}